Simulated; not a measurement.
{"formula": "Rb4BiNp3Te8", "space_group": "R-3m", "property": "relaxed structure and formation energy", "method": {"name": "r²SCAN+rVV10", "program": "dft", "known_error": "On compounds of Pa to Cm in our tests, with or without rVV10, it missed over 50 measured formation enthalpies by 0.07 to 0.08 eV per atom and 147 volumes by 2.2% on average."}, "notes": ["A learned potential took the relaxation's first steps, and DFT finished it. No distortion of lower symmetry was looked for, except any that an order of spins or orbitals brings, so the crystal may be unstable against one.", "The values with spin–orbit coupling rest on a further run, with no atom moved and the spins started along c. All the others leave it out. With Pa to Cm we haven't tested the coupling's effect on the formation energy against measurement, and it can differ much between functionals and between programs.", "The hull is built from a list of measured and predicted phases of these elements, in the same method. Most of those were relaxed by a learned potential and then loosely by DFT, which in a few left the potential's cell as it was.", "In our tests the cohesive energies of Th to Cm missed by up to 1 eV per atom.", "Without spin–orbit coupling, which lowers free atoms of Tl, Pb, Bi and Po, the cohesive energy is too high.", "A label such as Rb1 counts that element's sites, in the structure's order.", "The formation energy is relative to bcc Rb, rhombohedral Bi, α-Np and trigonal Te.", "Our list of phases has no other structure of this formula, so none was compared.", "A partly filled 5f shell has several states in r²SCAN, and a calculation can end in one that is up to 0.1 eV per atom above the lowest, with another gap and another ranking of the magnetic orders.", "The moments on neptunium are the spins alone, without the orbital moment, which opposes the spin and is usually as large or larger. The real moments on neptunium, and their order, may be quite different, or they may vanish.", "Neptunium has no stable isotope, so this crystal is radioactive.", "Its two gaps alone don't show whether spin–orbit coupling has inverted the bands.", "With moments on an open 5f shell, the gap in r²SCAN+rVV10 was typically one to two thirds of HSE06's in our tests, both without spin–orbit coupling, which may narrow them.", "With spin–orbit coupling a gap in r²SCAN+rVV10 is usually too narrow, unless the bands are inverted, so it needn't be nearer the real one than the gap without.", "r²SCAN+rVV10 can choose the wrong magnetic order, or give one to a crystal that really has none."], "caution": "Some of these results are doubtful; see the notes after them.", "values": {"formation_energy_eV_per_atom": -1.252, "energy_above_hull_meV_per_atom": 3, "cohesive_energy_eV_per_atom": 3.79, "band_gap_eV": 1.13, "density_g_per_cm3": 6.12, "volume_Å3_per_atom": 38.73, "magnetic_order": "ferrimagnetic", "kind_of_order_is_decided_in_this_method": false, "net_moment_μB_per_formula_unit": 4.0, "formation_energy_with_spin_orbit_eV_per_atom": -1.192, "band_gap_with_spin_orbit_eV": 0.47, "dimensions_of_bonding": 3, "is_polar": false, "nearest_neighbours_Å": {"Bi–Te": 3.18, "Np–Te": 3.18, "Rb–Te": 3.63}, "neighbours": {"Rb1": "6 Te at 3.63 Å [RbTe₆ octahedron, angles 79 to 101°]", "Rb2": "6 Te (4 at 3.63 and 2 at 3.64 Å) [RbTe₆ octahedron, angles 79 to 101°]", "Bi": "6 Te at 3.18 Å [BiTe₆ octahedron]", "Np": "6 Te at 3.18 Å [NpTe₆ octahedron]", "Te1": "3 Np at 3.18 Å and 3 Rb at 3.64 Å", "Te2": "1 Bi at 3.18 Å, 2 Np at 3.18 Å and 3 Rb at 3.63 Å"}, "lowest_mixture_of_other_formulas": [{"formula": "RbNpTe2", "space_group": "R-3m", "share_of_atoms": 0.75, "formation_energy_eV_per_atom": -1.432, "structure_is_from": "Alexandria"}, {"formula": "RbBiTe2", "space_group": "R-3m", "share_of_atoms": 0.25, "formation_energy_eV_per_atom": -0.727, "structure_is_by_analogy": true}], "energy_above_that_mixture_meV_per_atom": 3}, "structure": {"cell": {"a": 9.214, "c": 25.284}, "sites": [["Rb", "3a", 0, 0, 0], ["Rb", "9e", 0.5, 0, 0], ["Bi", "3b", 0, 0, 0.5], ["Np", "9d", 0.5, 0, 0.5], ["Te", "6c", 0, 0, 0.2353], ["Te", "18h", 0.1668, 0.8332, 0.0979]], "relaxed_in": "r²SCAN+rVV10", "before_relaxation": {"source": "a calculated one from the Alexandria database", "space_group": "R-3m", "cell": {"a": 9.255, "c": 25.555}, "sites": [["Rb", "3a", 0, 0, 0], ["Rb", "9e", 0.5, 0, 0], ["Bi", "3b", 0, 0, 0.5], ["Np", "9d", 0.5, 0, 0.5], ["Te", "6c", 0, 0, 0.233], ["Te", "18h", 0.165, 0.835, 0.0996]]}}, "notes_on_the_results": {"notes": ["Through its 6 Te, Bi shares edges with 6 Np. Through its 6 Te, Np shares edges with 2 Bi and 4 Np. That count leaves out Rb.", "The magnetic order is undecided, since the states that were compared may fill their orbitals differently.", "Whether the band gap is direct is left open, since the calculated cell is nearly 4 copies of a smaller one, whose bands it folds together."]}, "run_times": {"relaxation_and_ground_state": ["The learned potential PET-OMat, first guess at the structure, which DFT may not use (16 atoms): 10 s on 4 vCPUs (AMD EPYC).", "r²SCAN+rVV10 single point, 4 runs (16 atoms, spin-polarised): from 85 s (16 k-points, light settings) to 3.9 min (16 k-points) on 4 vCPUs (Intel Xeon), summing to 10 min.", "r²SCAN+rVV10 single point, 4 runs (32 atoms, spin-polarised): from 73 s (16 k-points, light settings) to 32 min (32 k-points) on 16 vCPUs (Intel Xeon), summing to 36 min.", "r²SCAN+rVV10 relaxation, 4 runs (spin-polarised): from 3.4 min (16 atoms, 4×4×4 k-mesh, 2 steps) to 13 min (16 atoms, 4×4×4 k-mesh, 3 steps) on 16 vCPUs (Intel Xeon), summing to 33 min.", "r²SCAN+rVV10 relaxation (32 atoms, 32 k-points, spin-polarised, 3 steps): 29 min on 32 vCPUs (Intel Xeon).", "r²SCAN+rVV10 single point with band energies, 3 runs (16 atoms, spin-polarised): from 3.0 min (16 k-points, bands at 10 k-points) to 7.5 min (4×4×4 k-mesh, bands at 59 k-points) on 16 vCPUs (Intel Xeon), summing to 16 min.", "r²SCAN+rVV10+SOC single point with band energies, 2 runs (16 atoms, 16 k-points): 32 min (bands at 10 k-points) and 60 min (with a search for the band edges over many further k-points) on 16 vCPUs (Intel Xeon).", "Together these used 64 vCPU-hours."]}}